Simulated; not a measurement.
{"material": "amorphous Al₂O₃", "defect": "Se in place of O", "method": "These results are calculated by density functional theory, in the hybrid HSE06 unless a key names another functional. The film is modelled by 6 periodic cells, with no surface, which were chosen from 8 for a low energy and a wide gap. First the learned potential PET-MAD-S 1.6 quenched them from the melt at about 60 K/ps, with springs to keep hot anions from pairing. r²SCAN then aged each by keeping whichever of over 100 local disturbances lowered it, and r²SCAN+rVV10 relaxed it to zero stress. Plain r²SCAN then relaxed its atoms once more. Each site is a random O atom of a cell. The film only relaxes about the defect, and isn't melted or annealed with it, so an impurity that was there during growth may be bonded otherwise. Our plane-wave PAW DFT code relaxed each charge at fixed volume and spin, first in r²SCAN (500 eV) from distorted starts and from the neighbouring charges' structures, and then in HSE06 (450 eV) from the best of those, at the k-point (¼, ¼, ¼), with Γ too for the band edges. Spin–orbit coupling and zero-point motion are left out. Charged cells have Kumagai and Oba's correction, and vertical levels that of Gake et al., both in our own code, with the film's dielectric constants from perturbation theory in r²SCAN, at Γ in one to three of its cells.", "known_error": "In our tests, mostly on vacancies, H and main-group guests in oxides and nitrides, a site's thermodynamic level in HSE06 moved by 0.05 eV in VASP at the same structures (root mean square), by 0.2 in a cell four times as large, and by 0.2 with 60% more starts, which moved a mean of six sites by 0.1. Most hardly moved, and a few by 1 eV or more. Those starts moved HSE06's vertical levels by 0.4 eV, and formation energies in both HSE06 and r²SCAN by 0.2, apart from two sites in Si₃N₄. Where we compared them, HSE06's gaps of such cells lay from about 1.5 eV under measured ones (SiO₂ and AlN) to about 1 over (Nb₂O₅), so whether a level near an edge is in a real film's gap isn't settled.", "check_against_measurements": "In HSE06, eleven vertical levels in amorphous oxides were 0.9 eV from measured absorption, photoemission and detrapping energies (root mean square), which misses our bar of 0.6, though an absorption also has the attraction that these leave out. The error in a change was 1.2 eV, against 2.1 for predicting none. HSE06's thermodynamic levels in two silicate glasses failed against redox potentials in melts: under 80% of pairs were in order, and changes were worse than predicting none. A melt compensates each charge and these cells don't, and the errors follow the defect's charge, by about 1 eV for each unit.", "definitions": "A level is the Fermi level at which two relaxed charges are equal in energy, whatever barrier lies between them. A vertical level keeps the atoms of its first charge, and has no attraction between electron and hole. Each method's edges are its own highest filled and lowest empty levels of the same cell with nothing added. They can be tail states, and they and the film's own traps can lie on the miscoordinated atoms that a fast quench leaves. U is the level at which a charge gains an electron less that at which it loses one. It is given only at sites where every carrier is on or beside the defect, so its mean needn't be the difference of the mean levels. A carrier counts as spread if under about half of it lies in a sphere of 15 atoms' volume. So small a cell can't hold a shallow, hydrogen-like state. A state with no unpaired electron is spin-restricted. Each method has its own state of each charge, which is the lowest that it found, except that one with a spread carrier has to be 0.7 eV lower to count, and one with a carrier trapped elsewhere 0.5 eV. Charges that weren't tried can be lower, as the film itself can trap further carriers. A bond is any contact within 0.45 Å of the covalent radii's sum that no third atom bridges at over 80°. Formation energies have the Fermi level at the method's own valence edge, and exchange atoms with trigonal Se and O₂ molecules. They leave out what the glass itself gained, where undoing the defect shows a gain. An atom's spin or share is that in its Voronoi cell.", "charges_tried": ["+2", "+1", "0", "−1"], "site": "3 of 6", "place_angstrom": [8.75, 4.0, 5.64], "bonds_of_the_O_that_was_there_in_r2scan": "Al at 1.79, Al at 1.83, Al at 1.85 Å", "the_host_cells_atoms_by_number_of_bonds_in_r2scan": {"Al": {"4": 24, "5": 19, "6": 1}, "O": {"2": 4, "3": 59, "4": 3}}, "structure_before_relaxing_made_from_the_r2scan_host": {"lattice_angstrom": [[10.36, -0.039, 0.271], [-0.034, 10.699, -0.003], [0.277, 0.0, 10.578]], "positions_angstrom": {"Al1": [6.64, 3.49, 2.89], "Al2": [4.87, 0.6, 7.61], "Al3": [2.27, 4.06, 1.76], "Al4": [3.29, 3.56, 9.6], "Al5": [0.26, 8.84, 6.88], "Al6": [3.86, 2.22, 3.16], "Al7": [3.17, 7.87, 3.93], "Al8": [5.97, -0.2, 2.23], "Al9": [10.06, 8.43, 10.14], "Al10": [8.07, 2.17, 9.55], "Al11": [4.71, -0.04, 4.65], "Al12": [8.14, 10.13, 8.16], "Al13": [0.46, 6.26, 5.13], "Al14": [3.46, 5.35, 4.43], "Al15": [5.37, 5.02, 0.51], "Al16": [1.55, 4.8, 7.58], "Al17": [7.13, 4.72, 5.48], "Al18": [10.1, 0.79, 10.67], "Al19": [1.89, 7.46, 0.78], "Al20": [8.29, 7.27, 4.02], "Al21": [7.85, 9.95, 4.78], "Al22": [5.95, 6.98, 3.01], "Al23": [2.87, 0.37, 9.79], "Al24": [0.23, 5.87, 2.11], "Al25": [1.54, 1.74, 7.71], "Al26": [4.91, 2.13, 0.48], "Al27": [2.73, 7.64, 8.69], "Al28": [7.89, 6.03, 0.9], "Al29": [6.01, 8.45, 6.64], "Al30": [8.56, 1.35, 2.71], "Al31": [9.77, 3.57, 4.16], "Al32": [2.48, 9.98, 6.29], "Al33": [5.62, 10.11, 9.77], "Al34": [0.95, 1.42, 2.79], "Al35": [4.57, 7.96, 0.97], "Al36": [2.71, 10.08, 2.18], "Al37": [9.54, 3.67, 7.27], "Al38": [4.51, 5.61, 7.4], "Al39": [10.14, 9.27, 2.44], "Al40": [4.81, 3.06, 5.75], "Al41": [7.15, 7.49, 9.43], "Al42": [9.93, 0.85, 5.75], "Al43": [10.46, 4.06, 10.46], "Al44": [6.22, 3.58, 8.28], "O45": [9.73, 6.1, 3.99], "O46": [8.01, 3.18, 8.09], "O47": [0.76, 10.31, 5.93], "O48": [9.71, 9.16, 8.56], "O49": [5.12, 10.07, 6.33], "O50": [7.03, 6.0, 4.34], "O51": [5.39, 2.39, 2.24], "O52": [5.5, 8.72, 2.36], "O53": [8.98, 8.91, 3.73], "O54": [2.1, 6.56, 4.51], "O55": [1.24, 0.91, 9.28], "O56": [1.8, 3.81, 10.6], "O57": [6.08, 3.57, 4.6], "O58": [1.96, 5.85, 1.54], "O59": [3.99, 3.88, 0.65], "O60": [2.33, 10.07, 0.54], "O61": [8.89, 0.64, 4.27], "O62": [9.52, 5.29, 1.0], "O63": [4.83, 7.33, 7.3], "O64": [8.72, 0.54, 9.47], "O65": [9.81, 9.76, 0.74], "O66": [3.24, 9.4, 4.8], "O67": [7.5, 0.5, 1.72], "O68": [6.82, 5.84, 10.0], "O69": [4.52, 6.76, 4.11], "O70": [0.61, 4.18, 2.72], "O71": [6.48, 0.24, 8.48], "O72": [6.27, 4.9, 6.99], "O73": [6.35, -0.06, 4.04], "O74": [3.4, 4.04, 3.31], "O75": [10.36, 2.04, 7.15], "O76": [5.26, 6.37, 12.15], "O77": [8.5, 10.51, 6.46], "O78": [2.94, 0.8, 7.09], "O79": [3.82, 1.87, 9.85], "O80": [7.62, 7.09, 2.31], "O81": [2.41, 2.12, 2.14], "O82": [4.13, 1.72, 4.85], "O83": [1.13, 10.33, 2.92], "O84": [2.72, 6.01, 7.96], "O85": [10.08, 7.45, 6.29], "O86": [6.79, 4.61, 1.56], "O87": [3.88, 4.59, 5.97], "O88": [6.04, 8.53, 10.32], "O89": [5.19, 0.34, 0.63], "O90": [4.09, 0.24, 2.92], "O91": [7.08, 8.35, 5.21], "O92": [0.41, 2.14, 4.32], "O93": [2.04, 8.68, 7.39], "O94": [2.98, 8.29, 2.2], "O95": [10.09, 1.34, 1.84], "O96": [8.33, 3.04, 3.17], "O97": [6.45, 2.78, 9.97], "O98": [4.09, 10.17, 8.88], "O99": [7.21, 8.49, 7.98], "O100": [10.36, 4.52, 8.72], "O101": [8.67, 7.4, 10.3], "O102": [3.35, 7.56, -0.3], "O103": [0.7, 4.76, 6.04], "O104": [5.34, 2.32, 7.24], "O105": [2.33, 3.29, 8.04], "O106": [1.25, 7.65, 9.76], "O107": [4.68, 4.48, 8.83], "O108": [9.48, 2.62, 10.47], "O109": [10.73, 7.66, 2.03], "Se110": [8.75, 4.0, 5.64]}}, "gap_in_hse06_ev": 5.53, "gap_in_r2scan_ev": 4.41, "levels": [{"charges": "+2/+1", "above_valence_edge_in_hse06_ev": 1.34, "below_conduction_edge_in_hse06_ev": 4.18, "above_valence_edge_in_r2scan_ev": 0.31}, {"charges": "+1/0", "above_valence_edge_in_hse06_ev": 1.2, "below_conduction_edge_in_hse06_ev": 4.33, "above_valence_edge_in_r2scan_ev": 0.38}, {"charges": "0/−1", "above_valence_edge_in_hse06_ev": 5.86, "below_conduction_edge_in_hse06_ev": -0.34, "above_valence_edge_in_r2scan_ev": 4.93, "notes_on_hse06": ["Here it lies above the conduction edge, so charge −1 is at best metastable.", "Here a carrier lies mainly on the film's atoms beyond the defect's first neighbours at charge −1, in a trap that the film has anyway or that the defect made."]}, {"charges": "+2/0", "above_valence_edge_in_hse06_ev": 1.27, "below_conduction_edge_in_hse06_ev": 4.26, "above_valence_edge_in_r2scan_ev": 0.35}], "vertical_levels": [{"from_charge": "+2", "to_charge": "+1", "above_valence_edge_in_hse06_ev": 3.58, "below_conduction_edge_in_hse06_ev": 1.95}, {"from_charge": "+1", "to_charge": "+2", "above_valence_edge_in_hse06_ev": -0.67, "below_conduction_edge_in_hse06_ev": 6.19, "notes_on_hse06": ["Here it lies within the valence band."]}, {"from_charge": "+1", "to_charge": "0", "above_valence_edge_in_hse06_ev": 3.18, "below_conduction_edge_in_hse06_ev": 2.34}, {"from_charge": "0", "to_charge": "+1", "above_valence_edge_in_hse06_ev": -0.13, "below_conduction_edge_in_hse06_ev": 5.65, "notes_on_hse06": ["Here it lies within the valence band."]}], "u_by_charge_in_hse06_ev": {"+1": -0.14}, "states_in_hse06": [{"charge": "+2", "unpaired_electrons": 0, "carriers": "on or beside the defect", "lowest_of_the_charges_tried_at_fermi_levels": "below 1.27 eV", "formation_energy_in_r2scan_ev": 4.63, "correction_included_in_hse06_ev": 1.21, "bonds_of_the_added_Se": "O at 1.84, Al at 2.40, Al at 2.54, Al at 2.55 Å", "new_bonds_between_anions": ["O103–Se110 at 1.84 Å"], "other_minima": [{"uncorrected_energy_over_this_in_hse06_ev": 0.81, "unpaired_electrons": 2, "carriers": "some trapped elsewhere in the film"}], "unpaired_electrons_tried_in_either_method": [0, 2], "starts": {"HSE06": 2, "r²SCAN": 12}, "largest_force_ev_per_angstrom": 0.03, "relaxed_positions_of_atoms_that_moved_over_0.15_angstrom": {"Al10": [7.51, 1.66, 9.54], "Al12": [8.25, 10.0, 8.14], "Al13": [0.49, 6.53, 4.96], "Al17": [6.9, 5.04, 5.56], "Al26": [4.76, 2.15, 0.59], "Al31": [9.88, 3.35, 3.95], "Al37": [9.47, 3.0, 8.32], "O46": [7.76, 2.83, 8.18], "O57": [6.19, 3.66, 4.72], "O64": [8.71, 0.39, 9.49], "O71": [6.46, 0.4, 8.66], "O72": [6.24, 4.96, 7.14], "O75": [10.41, 1.86, 7.29], "O85": [10.06, 7.63, 6.15], "O92": [0.54, 2.05, 4.26], "O97": [6.3, 2.83, 10.12], "O103": [0.55, 5.03, 5.98], "O108": [9.55, 2.55, 10.12], "Se110": [9.24, 4.21, 6.1]}}, {"charge": "+1", "unpaired_electrons": 1, "carriers": "on or beside the defect", "formation_energy_in_r2scan_ev": 4.94, "correction_included_in_hse06_ev": 0.37, "bonds_of_the_added_Se": "Al at 2.35, Al at 2.36, Al at 2.48 Å", "atoms_with_most_spin": [{"atom": "Se110", "spin": 0.54}, {"atom": "O103", "spin": 0.29, "from_the_added_atom_angstrom": 2.4, "bonds": "Al at 1.75, Al at 1.76 Å"}], "unpaired_electrons_tried_in_either_method": [1], "starts": {"HSE06": 1, "r²SCAN": 12}, "largest_force_ev_per_angstrom": 0.008, "relaxed_positions_of_atoms_that_moved_over_0.15_angstrom": {"Al10": [7.58, 1.71, 9.55], "Al12": [8.27, 10.02, 8.14], "Al13": [0.51, 6.39, 5.01], "Al17": [6.88, 4.98, 5.54], "Al26": [4.77, 2.14, 0.59], "Al31": [9.87, 3.42, 4.0], "Al37": [9.47, 3.09, 8.21], "O46": [7.76, 2.85, 8.18], "O49": [5.23, 10.16, 6.38], "O54": [2.13, 6.69, 4.41], "O64": [8.72, 0.38, 9.51], "O71": [6.48, 0.44, 8.67], "O72": [6.19, 4.95, 7.12], "O75": [10.41, 1.88, 7.27], "O97": [6.32, 2.83, 10.12], "O103": [0.98, 4.93, 5.87], "O108": [9.52, 2.57, 10.06], "Se110": [9.06, 4.23, 6.05]}}, {"charge": "0", "unpaired_electrons": 0, "lowest_of_the_charges_tried_at_fermi_levels": "above 1.27 eV", "formation_energy_in_r2scan_ev": 5.32, "bonds_of_the_added_Se": "Al at 2.30, Al at 2.32, Al at 2.44, Al at 2.60 Å", "unpaired_electrons_tried_in_either_method": [0], "starts": {"HSE06": 1, "r²SCAN": 9}, "largest_force_ev_per_angstrom": 0.034, "relaxed_positions_of_atoms_that_moved_over_0.15_angstrom": {"Al10": [7.67, 1.76, 9.55], "Al12": [8.28, 10.04, 8.14], "Al14": [3.06, 5.33, 4.64], "Al16": [1.64, 4.79, 7.44], "Al17": [6.88, 4.92, 5.56], "Al22": [5.82, 6.88, 3.02], "Al26": [4.79, 2.14, 0.6], "Al31": [9.83, 3.43, 4.01], "Al37": [9.48, 3.17, 8.07], "O45": [9.69, 6.24, 3.84], "O46": [7.78, 2.87, 8.15], "O50": [6.91, 6.1, 4.33], "O54": [1.94, 6.79, 4.24], "O64": [8.74, 0.39, 9.52], "O69": [4.39, 6.65, 4.14], "O71": [6.51, 0.44, 8.66], "O72": [6.25, 4.97, 7.17], "O74": [3.25, 4.04, 3.42], "O75": [10.43, 1.89, 7.22], "O87": [4.01, 4.65, 6.03], "O95": [10.02, 1.43, 1.73], "O97": [6.35, 2.81, 10.13], "O103": [1.5, 4.98, 5.72], "O107": [4.68, 4.53, 8.98], "O108": [9.52, 2.61, 10.0], "O109": [10.68, 7.67, 1.87], "Se110": [9.08, 4.38, 5.99]}}, {"charge": "−1", "unpaired_electrons": 1, "carriers": "some trapped elsewhere in the film", "formation_energy_in_r2scan_ev": 10.25, "correction_included_in_hse06_ev": 0.01, "bonds_of_the_added_Se": "Al at 2.30, Al at 2.34, Al at 2.43, Al at 2.59 Å", "atoms_with_most_spin": [{"atom": "Al17", "spin": 0.33, "from_the_added_atom_angstrom": 2.4, "bonds": "O at 1.74, O at 1.77, O at 1.86, Se at 2.43 Å"}, {"atom": "Al29", "spin": 0.24, "from_the_added_atom_angstrom": 4.7, "bonds": "O at 1.82, O at 1.84, O at 1.87, O at 2.01 Å"}], "other_minima": [{"uncorrected_energy_over_this_in_hse06_ev": 0.34, "unpaired_electrons": 1, "carriers": "some spread over the cell"}], "unpaired_electrons_tried_in_either_method": [1], "starts": {"HSE06": 3, "r²SCAN": 10}, "largest_force_ev_per_angstrom": 0.012, "relaxed_positions_of_atoms_that_moved_over_0.15_angstrom": {"Al1": [6.62, 3.67, 3.03], "Al6": [3.83, 2.33, 3.3], "Al10": [7.89, 1.95, 9.82], "Al14": [3.05, 5.33, 4.71], "Al17": [6.62, 5.29, 5.62], "Al20": [8.23, 7.34, 3.84], "Al26": [4.79, 2.14, 0.68], "Al27": [2.91, 7.65, 8.6], "Al29": [6.02, 8.19, 6.6], "Al31": [9.82, 3.46, 4.04], "Al37": [9.43, 3.29, 7.77], "Al38": [4.49, 5.58, 7.62], "Al44": [6.13, 3.46, 8.44], "O45": [9.72, 6.33, 3.83], "O46": [7.85, 2.9, 8.3], "O50": [6.97, 5.98, 4.06], "O51": [5.37, 2.49, 2.4], "O53": [8.94, 8.98, 3.6], "O54": [1.96, 6.76, 4.29], "O57": [6.06, 3.75, 4.74], "O59": [3.91, 3.87, 0.82], "O63": [4.67, 7.38, 7.6], "O72": [6.16, 4.81, 7.26], "O74": [3.24, 4.07, 3.48], "O80": [7.53, 7.19, 2.16], "O84": [2.72, 5.92, 8.15], "O87": [3.95, 4.64, 6.12], "O97": [6.34, 2.75, 10.17], "O103": [1.44, 4.97, 5.78], "O106": [1.34, 7.73, 9.66], "O107": [4.67, 4.48, 9.1], "O109": [10.72, 7.7, 1.86], "Se110": [8.92, 4.53, 5.91]}}]}